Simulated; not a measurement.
{"material": "amorphous SiO₂/largely crystalline HfO₂ with an oxide layer of 50% Ra and 50% Zr, at 10.9×10¹⁴ cations/cm²", "family": "thinner and thicker dipole layers between amorphous silica and largely crystalline hafnia", "design": {"dopant": "Ra", "codopant": "Zr", "share": 50, "cations": 12}, "added_cations_1e14_per_cm2": {"Ra": 5.44, "Zr": 5.44}, "method": "Learned potentials made this structure. NEP89 quenched the two films, and PET-MAD relaxed them, and then, with every mass set to 25 u, melted the middle of the stack at 5000 K, held it at 3200 K for 4.5 ps, cooled it to 1400 K in 9 ps and then to 100 K, and relaxed it. r²SCAN at 500 eV (PAW, Γ point, dipole correction) then relaxed it for up to 12 steps, towards 0.12 eV/Å. Atoms tagged 0 stayed where the potentials put them, and those tagged 2 moved as one body. The undoped stacks' and crystalline oxides' values were calculated beforehand in the DFT code, with the same PAW files. A threshold shift is the vacuum step of a blank, which is the same stack with a layer of HfO₂, less this stack's. The blank's layer has as many cations as this one. What HSE06 adds to the blank is taken from a blank with eight. No cell was tested for whether bonds still join the silica to the hafnia.", "check_against_measurements": "At this dose the method failed its check. With La, Al and Y, mean shifts from the blank were 0.37 V off, where predicting no shift gives 0.29, though the three came out in the measured order. From the stack with no layer, which wasn't the check's zero, they were 0.20 V off. The measured values were interpolated or scaled from other doses, and the other elements and quantities are unchecked at this one. No measured shift was compared for Ra. No measured shift was compared for Zr.", "limits": "There is no silicon channel, gate metal or fixed charge, and the layer was put at the interface by hand. The potentials have no explicit long-range electrostatics. PET-MAD's energies favour large dipoles more than r²SCAN's do, so it probably exaggerates differences between layers. The slab's free faces can set its gap. The melt's height is fixed by an assumed volume for each oxide, which the added thickness mostly repeats.", "note": "This is one small glass. Its step scatters from glass to glass by 0.6 to 1.2 V, depending on the layer, so only the mean of many is a prediction. A state's shares are as the DFT code divides it among the atoms, and another division would give other shares.", "zero_of_the_shifts": "The blank only adds HfO₂ to HfO₂, which should shift nothing, yet its vacuum step lies 0.41 ± 0.05 V from that of the stack with no layer, for an unknown cause. So the zero of these shifts is unsure by about that much, and those from the blank were mostly more negative than the measured ones.", "threshold_shift_of_all_cells_V": {"mean": -0.946, "standard_error": 0.072, "cells": 127, "mean_from_the_stack_with_no_layer": -0.534}, "r2SCAN": {"vacuum_step_hafnia_less_silica_eV": -1.945, "slab_gap_eV": 3.755, "highest_filled_state_shares": {"Si": 0.04, "O": 0.91, "Hf": 0.0, "Ra": 0.04, "Zr": 0.0}, "lowest_empty_state_shares": {"Si": 0.0, "O": 0.4, "Hf": 0.59, "Ra": 0.0, "Zr": 0.01}, "threshold_shift_V": 0.63, "largest_force_left_eV_per_angstrom": 0.113, "dopants": {"Ra": {"effective_coordination_number": 6.9, "oxygen_bond_angstrom": 2.854, "share_of_its_oxygens_on_Si": 0.43, "share_of_its_oxygens_on_Hf": 0.6}, "Zr": {"effective_coordination_number": 5.35, "oxygen_bond_angstrom": 2.088, "share_of_its_oxygens_on_Si": 0.45, "share_of_its_oxygens_on_Hf": 0.55}}, "Si_O_Si_bridges": 39, "oxygens_on_one_Si": 18, "O_O_bonds": 0}, "structure_from_the_learned_potentials": {"cell_angstrom": [10.5, 10.5, 31.0], "elements": "Si Si Si Si O Si O O O O O O O O Si O Si O O O O Si Si O Si O Si Si O Si O Si O O Si O O Si Si O Si O O O Si O Si O O O O O O O O Si O O O Si O O O O O O Si O O O Si O O O O Hf Hf Hf O O Hf O Hf O Hf O O Hf O O Hf Hf O O Hf Hf O O Hf Hf O O O O Hf O O Hf O Hf O O Hf O O O O O O O Hf O O O O Hf Hf O O O O O Hf Hf O O O O O O O O Hf Hf O O O Ra Ra Zr O O O Zr O O O O O Ra O O Zr O O Ra O O Zr Zr Ra Zr O Ra", "tags": "101101010100101010011001100100000010100100011100110111110010110101011110122222222111122111122121111111221112212121212212111211212211122212122222111111111111111111111111111111", "positions_angstrom": [[9.419, 7.282, 15.419], [0.029, 0.477, 6.145], [1.951, 4.992, 10.903], [1.583, 0.639, 9.734], [0.359, 4.674, 5.506], [9.288, 2.192, 10.885], [9.82, 3.483, 7.528], [0.347, 0.576, 15.233], [0.684, 6.24, 7.716], [5.749, 10.188, 10.158], [0.181, 1.954, 5.494], [3.672, 9.9, 7.798], [9.967, 7.53, 9.967], [10.15, 7.222, 5.517], [4.584, 3.93, 9.431], [7.643, 7.976, 5.595], [10.293, 6.173, 9.084], [6.54, 6.491, 7.393], [8.519, 3.264, 5.226], [5.194, 2.828, 10.366], [8.402, 6.293, 11.586], [5.299, 6.483, 8.405], [2.772, 0.63, 7.196], [6.935, 4.839, 16.422], [7.368, 10.154, 10.523], [7.267, 3.893, 7.448], [9.726, 9.904, 8.666], [1.63, 1.602, 15.245], [4.418, 3.445, 7.897], [9.18, 8.419, 6.022], [9.658, 9.838, 5.346], [4.358, 3.107, 6.326], [4.987, 6.878, 5.314], [2.139, 1.494, 8.424], [1.428, 4.331, 13.677], [1.559, 10.446, 6.354], [3.051, 10.35, 10.232], [0.732, 6.16, 6.086], [6.57, 6.749, 5.805], [4.896, 8.006, 9.145], [3.713, 6.039, 5.977], [9.44, 8.628, 7.641], [3.912, 6.239, 7.581], [2.162, 6.422, 11.616], [4.348, 9.567, 9.32], [2.38, 5.47, 14.302], [8.556, 4.02, 8.403], [9.779, 0.637, 7.59], [9.248, 6.34, 16.753], [0.073, 5.21, 13.478], [2.232, 6.563, 5.584], [8.592, 3.055, 9.707], [5.487, 5.324, 9.493], [5.227, 2.992, 15.614], [8.083, 0.999, 11.252], [9.182, 7.714, 11.4], [7.074, 5.351, 5.155], [8.817, 5.601, 8.726], [1.196, 3.002, 14.544], [9.993, 3.36, 5.917], [0.546, 5.102, 10.081], [0.35, 1.567, 10.544], [3.708, 4.437, 5.629], [0.624, 9.844, 9.456], [3.584, 1.677, 6.238], [2.866, 1.045, 14.326], [7.146, 3.866, 5.823], [3.097, 4.42, 9.951], [10.296, 8.055, 12.536], [8.236, 10.096, 9.206], [6.678, 3.664, 15.33], [5.812, 2.971, 5.593], [7.698, 5.504, 22.096], [0.727, 6.602, 25.792], [7.731, 6.601, 25.785], [4.23, 10.482, 24.315], [5.979, 2.647, 25.415], [7.73, 10.484, 24.317], [5.98, 4.118, 24.023], [9.482, 6.646, 23.83], [9.479, 2.647, 25.422], [2.065, 3.7, 19.308], [8.174, 1.192, 19.029], [1.098, 5.529, 22.107], [3.6, 10.123, 17.965], [5.981, 6.645, 23.83], [9.48, 4.118, 24.031], [0.883, 2.38, 18.393], [5.954, 3.82, 20.994], [2.87, 5.995, 20.134], [6.006, 1.996, 21.812], [7.73, 5.232, 24.312], [7.726, 3.795, 25.843], [3.802, 2.669, 21.458], [0.73, 5.234, 24.318], [7.886, 4.239, 20.457], [4.936, 9.572, 16.488], [1.822, 9.077, 18.295], [3.821, 9.82, 14.714], [2.539, 1.143, 21.681], [8.016, 2.645, 21.796], [4.045, 5.343, 22.221], [2.476, 1.398, 23.833], [2.479, 9.37, 24.031], [9.817, 1.679, 21.726], [6.393, 0.975, 20.101], [1.36, 8.36, 20.937], [0.728, 10.485, 24.318], [5.982, 1.395, 23.832], [5.828, 6.208, 21.474], [2.476, 6.649, 23.834], [4.781, 9.334, 19.312], [4.23, 5.233, 24.314], [1.103, 2.684, 21.761], [4.231, 6.599, 25.788], [7.431, 0.259, 17.473], [9.479, 9.369, 24.026], [4.23, 3.792, 25.841], [4.506, 7.898, 21.74], [5.98, 9.367, 24.026], [2.422, 4.239, 21.246], [9.26, 0.128, 20.445], [9.936, 8.546, 18.542], [0.729, 1.352, 25.793], [2.034, 1.832, 16.808], [0.548, 9.76, 19.737], [2.48, 2.646, 25.418], [0.726, 0.152, 22.139], [7.728, 9.043, 25.843], [0.726, 9.044, 25.844], [4.339, 0.226, 22.144], [6.441, 5.734, 19.613], [2.658, 7.126, 21.765], [2.478, 7.897, 25.419], [4.23, 9.042, 25.842], [0.73, 3.795, 25.845], [7.281, 0.027, 22.248], [7.73, 1.352, 25.792], [7.51, 3.128, 18.638], [4.229, 1.35, 25.787], [2.48, 4.119, 24.029], [9.479, 1.398, 23.836], [5.98, 7.895, 25.415], [9.479, 7.896, 25.416], [3.084, 8.438, 13.572], [9.003, 8.835, 15.82], [7.975, 8.901, 11.436], [4.762, 3.871, 18.42], [1.187, 6.309, 18.077], [8.691, 4.501, 17.488], [9.126, 5.339, 19.255], [7.657, 2.386, 15.699], [8.505, 6.588, 14.312], [8.631, 4.989, 12.983], [10.294, 0.6, 18.042], [6.926, 4.126, 13.793], [4.589, 1.35, 17.726], [10.437, 3.668, 17.208], [2.427, 9.64, 16.119], [9.321, 7.634, 21.562], [0.558, 7.573, 15.336], [9.722, 2.572, 19.804], [5.961, 1.059, 16.29], [1.928, 3.883, 12.166], [9.254, 3.07, 12.242], [7.14, 7.963, 17.919], [6.905, 7.94, 20.854], [5.628, 0.368, 14.38], [5.763, 9.513, 21.129], [1.561, 7.2, 13.354], [4.618, 2.59, 12.691], [0.387, 9.547, 16.688], [2.06, 0.787, 19.69], [8.577, 0.394, 13.91]]}, "structure_after_r2SCAN": {"cell_angstrom": [10.5, 10.5, 31.0], "elements": "Si Si Si Si O Si O O O O O O O O Si O Si O O O O Si Si O Si O Si Si O Si O Si O O Si O O Si Si O Si O O O Si O Si O O O O O O O O Si O O O Si O O O O O O Si O O O Si O O O O Hf Hf Hf O O Hf O Hf O Hf O O Hf O O Hf Hf O O Hf Hf O O Hf Hf O O O O Hf O O Hf O Hf O O Hf O O O O O O O Hf O O O O Hf Hf O O O O O Hf Hf O O O O O O O O Hf Hf O O O Ra Ra Zr O O O Zr O O O O O Ra O O Zr O O Ra O O Zr Zr Ra Zr O Ra", "tags": "101101010100101010011001100100000010100100011100110111110010110101011110122222222111122111122121111111221112212121212212111211212211122212122222111111111111111111111111111111", "positions_angstrom": [[9.365, 7.053, 15.464], [0.029, 0.477, 6.145], [1.906, 4.896, 10.878], [1.577, 0.619, 9.723], [0.359, 4.674, 5.506], [9.267, 2.147, 10.876], [9.82, 3.483, 7.528], [0.283, 0.361, 15.234], [0.684, 6.24, 7.716], [5.754, 10.155, 10.142], [0.181, 1.954, 5.494], [3.672, 9.9, 7.798], [9.973, 7.495, 9.99], [10.15, 7.222, 5.517], [4.577, 3.921, 9.443], [7.643, 7.976, 5.595], [10.298, 6.153, 9.087], [6.54, 6.491, 7.393], [8.519, 3.264, 5.226], [5.174, 2.854, 10.422], [8.364, 6.223, 11.581], [5.299, 6.483, 8.405], [2.772, 0.63, 7.196], [6.78, 4.694, 16.448], [7.369, 10.112, 10.51], [7.267, 3.893, 7.448], [9.726, 9.904, 8.666], [1.534, 1.425, 15.226], [4.418, 3.445, 7.897], [9.18, 8.419, 6.022], [9.658, 9.838, 5.346], [4.358, 3.107, 6.326], [4.987, 6.878, 5.314], [2.139, 1.494, 8.424], [1.325, 4.151, 13.617], [1.559, 10.446, 6.354], [3.04, 10.331, 10.22], [0.732, 6.16, 6.086], [6.57, 6.749, 5.805], [4.886, 8.001, 9.14], [3.713, 6.039, 5.977], [9.44, 8.628, 7.641], [3.912, 6.239, 7.581], [2.095, 6.307, 11.63], [4.341, 9.561, 9.32], [2.337, 5.249, 14.23], [8.556, 4.02, 8.403], [9.779, 0.637, 7.59], [9.168, 6.074, 16.757], [0.0, 5.078, 13.46], [2.232, 6.563, 5.584], [8.59, 3.032, 9.697], [5.479, 5.32, 9.485], [5.136, 2.81, 15.599], [8.092, 0.937, 11.248], [9.155, 7.638, 11.414], [7.074, 5.351, 5.155], [8.817, 5.601, 8.726], [1.092, 2.811, 14.478], [9.993, 3.36, 5.917], [0.516, 5.032, 10.042], [0.339, 1.522, 10.525], [3.708, 4.437, 5.629], [0.638, 9.814, 9.423], [3.584, 1.677, 6.238], [2.782, 0.879, 14.316], [7.146, 3.866, 5.823], [3.081, 4.412, 9.922], [10.237, 7.967, 12.581], [8.235, 10.072, 9.194], [6.577, 3.519, 15.339], [5.812, 2.971, 5.593], [7.501, 5.166, 22.12], [0.574, 6.283, 25.816], [7.578, 6.282, 25.809], [4.077, 10.164, 24.338], [5.827, 2.328, 25.439], [7.577, 10.165, 24.34], [5.827, 3.799, 24.046], [9.329, 6.327, 23.853], [9.326, 2.328, 25.446], [1.94, 3.397, 19.347], [8.04, 0.908, 19.032], [0.972, 5.217, 22.13], [3.543, 9.865, 17.954], [5.828, 6.326, 23.853], [9.328, 3.799, 24.055], [0.756, 2.116, 18.399], [5.781, 3.429, 20.922], [2.796, 5.676, 20.176], [5.859, 1.655, 21.811], [7.578, 4.913, 24.336], [7.573, 3.476, 25.866], [3.646, 2.346, 21.556], [0.577, 4.915, 24.342], [7.684, 3.922, 20.457], [4.871, 9.348, 16.47], [1.735, 8.818, 18.261], [3.753, 9.654, 14.706], [2.389, 0.818, 21.702], [7.866, 2.339, 21.815], [3.913, 5.031, 22.264], [2.324, 1.079, 23.856], [2.326, 9.052, 24.055], [9.664, 1.352, 21.734], [6.29, 0.632, 20.111], [1.242, 8.029, 20.919], [0.575, 10.166, 24.342], [5.829, 1.076, 23.856], [5.677, 5.934, 21.469], [2.323, 6.33, 23.858], [4.703, 9.01, 19.287], [4.077, 4.914, 24.337], [0.955, 2.364, 21.789], [4.079, 6.28, 25.812], [7.35, 0.031, 17.431], [9.326, 9.05, 24.05], [4.078, 3.473, 25.864], [4.354, 7.608, 21.764], [5.828, 9.048, 24.049], [2.303, 3.91, 21.279], [9.145, -0.183, 20.44], [9.84, 8.25, 18.556], [0.576, 1.033, 25.817], [1.917, 1.707, 16.785], [0.441, 9.443, 19.727], [2.327, 2.327, 25.442], [0.585, -0.163, 22.182], [7.575, 8.724, 25.866], [0.574, 8.725, 25.867], [4.191, -0.106, 22.159], [6.251, 5.431, 19.629], [2.521, 6.804, 21.776], [2.326, 7.578, 25.443], [4.077, 8.722, 25.866], [0.577, 3.476, 25.869], [7.131, -0.268, 22.278], [7.577, 1.033, 25.816], [7.382, 2.829, 18.633], [4.076, 1.031, 25.811], [2.327, 3.8, 24.053], [9.326, 1.079, 23.859], [5.827, 7.576, 25.439], [9.326, 7.577, 25.439], [3.023, 8.248, 13.597], [8.948, 8.603, 15.84], [7.96, 8.847, 11.42], [4.57, 3.71, 18.323], [1.039, 6.027, 18.177], [8.534, 4.248, 17.49], [8.929, 5.062, 19.284], [7.583, 2.276, 15.737], [8.45, 6.412, 14.321], [8.536, 4.876, 12.97], [10.218, 0.317, 18.043], [6.836, 4.0, 13.807], [4.496, 1.109, 17.728], [10.286, 3.416, 17.27], [2.37, 9.503, 16.12], [9.215, 7.217, 21.5], [0.505, 7.338, 15.375], [9.599, 2.257, 19.83], [5.881, 0.873, 16.294], [1.829, 3.742, 12.092], [9.235, 2.996, 12.24], [7.025, 7.71, 17.906], [6.774, 7.633, 20.899], [5.557, 0.198, 14.382], [5.631, 9.191, 21.129], [1.499, 7.023, 13.385], [4.466, 2.546, 12.772], [0.328, 9.316, 16.672], [1.937, 0.488, 19.718], [8.516, 0.154, 13.907]]}, "run_times": ["melt and quench of 2 cells with the learned potential PET-MAD, 64 runs (174 atoms): 2,303 to 6,166 s each on 4 vCPUs (AMD EPYC, Intel Xeon).", "r²SCAN relaxation, 127 runs (174 atoms): 258 to 2,136 s each on 16 vCPUs (AMD EPYC, Intel Xeon).", "HSE06 single point, 4 runs (174 atoms): 678 to 1,135 s each on 16 vCPUs (AMD EPYC)."]}